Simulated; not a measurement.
{"formula": "Ca16Mg3Sn13", "space_group": "Amm2", "property": "Mössbauer parameters", "of": {"nucleus": "119Sn"}, "method": {"name": "r²SCAN", "program": "dft", "known_error": "In our tests its isomer shifts missed 27 measured ones by 0.12 mm/s on average, and its splittings were typically a quarter off, and too large for tin(II)."}, "notes": ["The parameters are for atoms at rest. Velocities are for the γ ray of 23.87 keV. The splitting has the sign of eQVzz, for the excited level's tabulated quadrupole moment Q of −132 mb (Stone, IAEA, INDC(NDS)-0833, 2021). A site's number counts its element's sites in the structure's order.", "The isomer shift is against CaSnO₃ or SnO₂, from the density at the nucleus by a straight line that is fitted to the measured shifts of 27 sites. How well it ranks similar crystals hasn't been tested.", "Spin–orbit coupling is left out, which can move the gradients at and beside Sn. In our tests it moved some heavy elements' by next to nothing, and Bi's in Bi₂Se₃ by over half."], "structure": {"cell": {"a": 17.451, "b": 17.43, "c": 6.015}, "sites": [["Ca", "8f", 0.0991, 0.1828, 0.0056], ["Ca", "8f", 0.1807, 0.1006, 0.506], ["Ca", "8f", 0.3153, 0.1002, 0], ["Ca", "8f", 0.3981, 0.1829, 0.4974], ["Mg", "2a", 0, 0, 0.2581], ["Mg", "2a", 0, 0, 0.7588], ["Mg", "2b", 0.5, 0, 0.2458], ["Sn", "2b", 0.5, 0, 0.7456], ["Sn", "4c", 0.1523, 0, 0.0096], ["Sn", "4c", 0.348, 0, 0.4936], ["Sn", "4d", 0, 0.1513, 0.5085], ["Sn", "4e", 0.5, 0.1531, -0.0027], ["Sn", "8f", 0.2495, 0.2497, 0.2521]], "relaxed_in": "r²SCAN", "starting_structure": "a calculated one from the Materials Project"}, "values": {"sites": {"Sn1": {"isomer_shift_mm_per_s": 2.06, "quadrupole_splitting_mm_per_s": 0.57, "Vzz_1e21_V_per_m2": -6.74, "asymmetry": 0.28, "Vzz_axis": "along c (towards a neighbouring Mg)"}, "Sn2": {"isomer_shift_mm_per_s": 1.84, "quadrupole_splitting_mm_per_s": 0.92, "Vzz_1e21_V_per_m2": -10.9, "asymmetry": 0.32, "Vzz_axis": "along b"}, "Sn3": {"isomer_shift_mm_per_s": 1.96, "quadrupole_splitting_mm_per_s": -2.24, "Vzz_1e21_V_per_m2": 25.2, "asymmetry": 0.68, "Vzz_axis": "towards a neighbouring Sn"}, "Sn4": {"isomer_shift_mm_per_s": 1.85, "quadrupole_splitting_mm_per_s": 1.1, "Vzz_1e21_V_per_m2": -13.1, "asymmetry": 0.33, "Vzz_axis": "along a"}, "Sn5": {"isomer_shift_mm_per_s": 1.95, "quadrupole_splitting_mm_per_s": -2.18, "Vzz_1e21_V_per_m2": 24.2, "asymmetry": 0.74, "Vzz_axis": "towards a neighbouring Sn"}, "Sn6": {"isomer_shift_mm_per_s": 1.92, "quadrupole_splitting_mm_per_s": -2.5, "Vzz_1e21_V_per_m2": 30.1, "asymmetry": 0.03, "Vzz_axis": "along c (towards a neighbouring Sn)"}}, "mean_isomer_shift_mm_per_s": 1.92}, "ground_state": {"method": "r²SCAN", "program": "dft", "energy_above_hull_meV_per_atom": 19, "magnetic_order": "none"}, "notes_on_the_results": {"notes": ["At Sn6, a coarser mesh of k-points changes the quadrupole splitting by 0.46 mm/s.", "By Löwdin's projections, Sn3's valence shell holds 1.50 s and 3.48 p electrons, of which the p orbital along the axis of Vzz holds 0.88 electrons, and the two across it 1.30 each on average; Sn5's valence shell holds 1.50 s and 3.49 p electrons, of which the p orbital along the axis of Vzz holds 0.89 electrons, and the two across it 1.30 each on average; Sn6's valence shell holds 1.39 s and 3.34 p electrons, of which the p orbital along the axis of Vzz holds 0.77 electrons, and the two across it 1.28 each on average. These counts move charge from anions to cations, so they compare only between sites with like neighbours, and to about 0.03 electron. In our tests such counts followed large changes of a gradient, but not always those of about 10%. In a few test crystals an s electron was worth about +3.6 mm/s of shift, and a p electron −0.4.", "The remaining notes are on the crystal's structure and ground state.", "Spin–orbit coupling takes the ground state's density of states at the Fermi level from 0.33 to 0.23 per eV per atom."]}, "run_times": {"this_property": ["r²SCAN single point with electric field gradients, 2 runs (32 atoms): 63 s (80 k-points) and 2.2 min (108 k-points) on 16 vCPUs (Intel Xeon).", "r²SCAN single point (32 atoms, 96 k-points): 41 s on 16 vCPUs (AMD EPYC).", "Together these used 64 vCPU-minutes."]}}